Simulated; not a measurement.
{"formula": "Ba4PtZn3", "space_group": "Pmm2", "property": "electric field gradients and quadrupole couplings", "method": {"name": "r²SCAN", "program": "dft", "known_error": "These runs use's own PAW data, which differ from the ground state's."}, "notes": ["The gradients are for atoms at rest. Vzz is the tensor's principal value of largest size. A coupling is the size of eQVzz/h, for the isotope's tabulated quadrupole moment Q (Stone, IAEA, INDC(NDS)-0833, 2021). A site's number counts its element's sites in the structure's order.", "Spin–orbit coupling is left out, which can move the gradients at and beside Pt. In our tests it moved some heavy elements' by next to nothing, and Bi's in Bi₂Se₃ by over half.", "We haven't compared a gradient at Pt with measurement, so the known error doesn't cover it."], "caution": "Some of these results are doubtful; see the notes after them.", "structure": {"cell": {"a": 4.679, "b": 4.786, "c": 12.159}, "sites": [["Ba", "1a", 0, 0, 0], ["Ba", "1b", 0, 0.5, 0.4703], ["Ba", "1c", 0.5, 0, 0.7007], ["Ba", "1d", 0.5, 0.5, 0.2013], ["Pt", "1a", 0, 0, 0.29], ["Zn", "1b", 0, 0.5, 0.7989], ["Zn", "1c", 0.5, 0, 0.3877], ["Zn", "1d", 0.5, 0.5, 0.8989]], "relaxed_in": "r²SCAN", "starting_structure": "a calculated one from the Alexandria database"}, "values": {"sites": {"Ba1": {"Vzz_1e21_V_per_m2": 2.88, "asymmetry": 0.63, "isotope": "137Ba", "quadrupole_coupling_size_MHz": 16.4, "highest_NQR_line_MHz": 8.74}, "Ba2": {"Vzz_1e21_V_per_m2": -5.98, "asymmetry": 0.3, "isotope": "137Ba", "quadrupole_coupling_size_MHz": 34.1, "highest_NQR_line_MHz": 17.3}, "Ba3": {"Vzz_1e21_V_per_m2": -4.93, "asymmetry": 0.32, "isotope": "137Ba", "quadrupole_coupling_size_MHz": 28.1, "highest_NQR_line_MHz": 14.3}, "Ba4": {"Vzz_1e21_V_per_m2": -6.34, "asymmetry": 0.63, "isotope": "137Ba", "quadrupole_coupling_size_MHz": 36.2, "highest_NQR_line_MHz": 19.2}, "Pt": {"Vzz_1e21_V_per_m2": -17.3, "asymmetry": 0.78, "Vzz_axis": "along a"}, "Zn1": {"Vzz_1e21_V_per_m2": -5.85, "asymmetry": 0.81, "isotope": "67Zn", "quadrupole_coupling_size_MHz": 17.3, "highest_NQR_line_MHz": 4.71}, "Zn2": {"Vzz_1e21_V_per_m2": -5.91, "asymmetry": 0.95, "isotope": "67Zn", "quadrupole_coupling_size_MHz": 17.4, "highest_NQR_line_MHz": 4.65}, "Zn3": {"Vzz_1e21_V_per_m2": -5.42, "asymmetry": 0.9, "isotope": "67Zn", "quadrupole_coupling_size_MHz": 16.0, "highest_NQR_line_MHz": 4.29}}}, "ground_state": {"method": "r²SCAN", "program": "dft", "energy_above_hull_meV_per_atom": 40, "magnetic_order": "none"}, "notes_on_the_results": {"notes": ["By Löwdin's projections in the DFT code, Pt's d orbitals hold 9.25 electrons, and dxy + dx²−y² − (dxz + dyz)/2 − dz² is +0.02, with z along the axis of Vzz. These counts move charge from anions to cations, so they compare only between sites with like neighbours, and to about 0.03 electron. A positive imbalance makes Vzz more positive, but uneven p orbitals, which aren't counted, often outweigh it.", "The gradient at Pt is what is left of large parts that cancel.", "At Ba1, Ba2, Ba3, Ba4, Zn1, Zn2 and Zn3, a coarser mesh of k-points may change the gradient by up to a quarter, or by 0.04 × 10²¹ V/m² where it is small.", "Where the asymmetry is near 1, Vzz's sign and axis say little."]}, "run_times": {"this_property": ["r²SCAN single point with electric field gradients (8 atoms, 1,430 k-points): 3.8 min on 4 vCPUs (Intel Xeon).", "r²SCAN single point with electric field gradients on a coarser k-mesh as a check (8 atoms, 720 k-points): 2.5 min on 4 vCPUs (Intel Xeon).", "r²SCAN single point (8 atoms, 336 k-points): 68 s on 4 vCPUs (AMD EPYC).", "Together these used 30 vCPU-minutes."]}}